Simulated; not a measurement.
{"formula": "SrGe3Se4", "space_group": "Pm", "property": "dielectric response", "method": {"name": "r²SCAN perturbation theory for the field, and r²SCAN+rVV10 finite displacements for the vibrations, at 0 K", "program": "dft", "known_error": "In our tests against measurements, in r²SCAN, electronic permittivities of main-group and closed-shell compounds were typically 4% too high (65 crystals), and static ones from 20 to 40 were 16% off (20, mostly measured at room temperature)."}, "notes": ["In our tests on crystals that have gaps under 1.5 eV and no Pb or Bi, the electronic permittivity was up to 40% off.", "The indices and the reflectance, at normal incidence, hold well below the gap and above the vibrations, and the polarisability is by Clausius and Mossotti's relation. A single permittivity is a mean over directions, and the single index and the reflectance follow from the mean electronic permittivity. The principal indices are listed lowest first, and the birefringence is their spread.", "Tensors have x along a and y in the plane of a and b, and a Born tensor is that of the atom at its site's listed position, with a row for each direction of the field. An element's sites are numbered in the structure's order.", "The listed frequencies are harmonic, at Γ and transverse, with each degenerate set given once. Stability away from Γ wasn't calculated.", "The static permittivity is for a cell that keeps its shape, so it leaves out any part from a piezoelectric strain."], "caution": "Some of these results are doubtful; see the notes after them.", "values": {"static_permittivity": 26.0, "electronic_permittivity": 12.2, "ionic_permittivity": 13.8, "refractive_index": 3.49, "principal_refractive_indices": [3.166, 3.444, 3.828], "birefringence": 0.662, "reflectance_below_the_gap": 0.308, "electronic_polarisability_Å3_per_formula_unit": 37.1, "static_permittivity_tensor": [[18.4, 0, 5.8], [0, 29.6, 0], [5.8, 0, 29.9]], "electronic_permittivity_tensor": [[11.9, 0, 0], [0, 14.7, 0], [0, 0, 10.0]], "born_charges_e": [{"site": "Sr", "mean": 2.83, "tensor": [[2.63, 0, -0.1], [0, 2.19, 0], [0.12, 0, 3.67]]}, {"site": "Ge1", "mean": 2.92, "tensor": [[2.52, 0, 1.03], [0, 3.52, 0], [0.17, 0, 2.72]]}, {"site": "Ge2", "mean": 2.61, "tensor": [[2.0, 0, 0.45], [0, 3.64, 0], [0.8, 0, 2.19]]}, {"site": "Ge3", "mean": 2.26, "tensor": [[1.57, 0, -0.95], [0, 3.54, 0], [-0.58, 0, 1.68]]}, {"site": "Se1", "mean": -2.96, "tensor": [[-2.44, 0, -0.2], [0, -4.28, 0], [-0.05, 0, -2.14]]}, {"site": "Se2", "mean": -2.96, "tensor": [[-2.77, 0, -0.74], [0, -3.98, 0], [-0.76, 0, -2.12]]}, {"site": "Se3", "mean": -2.5, "tensor": [[-2.09, 0, -0.14], [0, -1.74, 0], [-0.22, 0, -3.66]]}, {"site": "Se4", "mean": -2.21, "tensor": [[-1.41, 0, 0.65], [0, -2.89, 0], [0.52, 0, -2.34]]}], "infrared_active_frequencies_cm-1": [38, 46, 55, 59, 69, 73, 88, 100, 112, 122, 129, 149, 157, 164, 164, 177, 184, 197, 202, 224, 251], "permittivity_that_each_adds": [4.13, 0.02, 0.24, 0.01, 0.46, 0.28, 0.29, 0.33, 0.75, 0.79, 1.36, 2.29, 0.75, 0.36, 0.08, 0.12, 0.65, 0.5, 0.02, 0.3, 0.04], "other_optical_frequencies_cm-1": [], "highest_polar_longitudinal_frequency_cm-1": 254}, "structure": {"cell": {"a": 4.351, "b": 3.996, "c": 11.337, "beta": 89.88}, "sites": [["Sr", "1a", 0, 0, 0], ["Ge", "1a", 0.22, 0, 0.4945], ["Ge", "1b", 0.5485, 0.5, 0.2872], ["Ge", "1b", 0.8113, 0.5, 0.7707], ["Se", "1a", 0.4437, 0, 0.7726], ["Se", "1a", 0.9353, 0, 0.2883], ["Se", "1b", 0.4992, 0.5, 0.07], ["Se", "1b", 0.8715, 0.5, 0.5558]], "relaxed_in": "r²SCAN+rVV10", "starting_structure": "a calculated one from the Open Quantum Materials Database"}, "ground_state": {"method": "r²SCAN+rVV10", "program": "dft", "energy_above_hull_meV_per_atom": 76, "magnetic_order": "none"}, "notes_on_the_results": {"notes": ["The least direct gap is only 0.67 eV in r²SCAN+rVV10, whose gaps are usually too narrow, so the electronic permittivity and the figures that grow with it may be too large. In our tests r²SCAN's ε∞ was 7% above measurement in GaAs, but 29% in Cu₂O, whose band edge has d states.", "Of the 13.8 that the ions add to the mean permittivity, 4.13 comes from the vibration at 38 cm⁻¹ (kinetic energy 51% Se and 44% Ge), 2.29 from that at 149 cm⁻¹ (52% Ge and 46% Se) and 1.36 from that at 129 cm⁻¹ (53% Se and 47% Ge). The polar vibrations' mean frequency, weighted by what each adds and taken over inverse squares, is 62 cm⁻¹.", "The lowest optical vibration's kinetic energy is 51% Se and 44% Ge, and the highest one's 50% Se and 49% Ge.", "The remaining notes are on the crystal's structure and ground state.", "At its size, the gap in r²SCAN+rVV10 is typically 20 to 40% too narrow, by our tests, and can be under half the real one."]}, "run_times": {"this_property": ["r²SCAN+rVV10 finite-difference Γ-point phonons with their ground state (8 atoms, 196 k-points): 1.9 min on 16 vCPUs (AMD EPYC).", "r²SCAN DFPT permittivity and Born charges with their ground state (8 atoms, 196 k-points, 504-point k-mesh for the density and further k-points of its own for the field's response): 65 s on 16 vCPUs (AMD EPYC).", "Together these used 47 vCPU-minutes."]}}